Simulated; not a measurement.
{"material": "amorphous SiO₂/largely crystalline HfO₂ with an oxide layer of 75% Pm and 25% Ce", "family": "dipole layers between amorphous silica and largely crystalline hafnia", "design": {"dopant": "Ce", "codopant": "Pm", "share": 75}, "added_cations_1e14_per_cm2": {"Ce": 1.81, "Pm": 5.44}, "method": "Learned potentials made this structure. NEP89 quenched the two films, and PET-MAD relaxed them, and then, with every mass set to 25 u, melted the middle of the stack at 5000 K, held it at 3200 K for 4.5 ps, cooled it to 1400 K in 9 ps and then to 100 K, and relaxed it. r²SCAN in our DFT code at 500 eV (PAW, Γ point, dipole correction) then relaxed it for up to 12 steps, towards 0.12 eV/Å. Atoms tagged 0 stayed where the potentials put them, and those tagged 2 moved as one body. The undoped stacks' and crystalline oxides' values were calculated beforehand in our DFT code, with the same PAW files. A threshold shift is the vacuum step of a blank, which is the same stack with a layer of HfO₂, less this stack's. The learned potential is poor for open 4f shells, so it melted La in place of Pm, and only the DFT relaxation tells the two apart. There Pm is trivalent, with its 4f electrons held in the core, so their levels are left out of the gap.", "check_against_measurements": "This method missed its check: for six elements, differences between mean shifts were 0.32 V off, where 0.25 was allowed and predicting no change gives 0.44. That supports a large change's direction, and not its size. The other quantities are unchecked. No measured shift was compared for Ce. No measured shift was compared for Pm.", "limits": "There is no silicon channel, gate metal or fixed charge, and the layer was put at the interface by hand. The potentials have no explicit long-range electrostatics. PET-MAD's energies favour large dipoles more than r²SCAN's do, so it probably exaggerates differences between layers. The slab's free faces can set its gap. The melt's height is fixed by an assumed volume for each oxide, which the added thickness mostly repeats.", "note": "This is one small glass. Its step scatters from glass to glass by 0.6 to 1.2 V, depending on the layer, so only the mean of many is a prediction. A state's shares are as our DFT code divides it among the atoms, and another division would give other shares.", "caution": "Some of these results are doubtful; see the notes after them.", "zero_of_the_shifts": "The blank only adds HfO₂ to HfO₂, which should shift nothing, yet its vacuum step lies 0.26 ± 0.05 V from that of the stack with no layer, for an unknown cause. So the zero of these shifts is unsure by about that much, and those from the blank were mostly more negative than the measured ones.", "threshold_shift_of_all_cells_V": {"mean": -0.546, "standard_error": 0.064, "cells": 127, "mean_from_the_stack_with_no_layer": -0.279}, "r2SCAN": {"vacuum_step_hafnia_less_silica_eV": -2.039, "slab_gap_eV": 1.72, "highest_filled_state_shares": {"Si": 0.03, "O": 0.95, "Hf": 0.0, "Pm": 0.01, "Ce": 0.01}, "lowest_empty_state_shares": {"Si": 0.0, "O": 0.03, "Hf": 0.0, "Pm": 0.0, "Ce": 0.97}, "threshold_shift_V": 0.107, "largest_force_left_eV_per_angstrom": 0.072, "dopants": {"Ce": {"effective_coordination_number": 5.49, "oxygen_bond_angstrom": 2.254, "share_of_its_oxygens_on_Si": 0.45, "share_of_its_oxygens_on_Hf": 0.36}, "Pm": {"effective_coordination_number": 5.87, "oxygen_bond_angstrom": 2.404, "share_of_its_oxygens_on_Si": 0.47, "share_of_its_oxygens_on_Hf": 0.53}}, "Si_O_Si_bridges": 41, "oxygens_on_one_Si": 14, "O_O_bonds": 0}, "structure_from_the_learned_potentials": {"cell_angstrom": [10.5, 10.5, 29.0], "elements": "Si O O O O Si Si O O O Si O Si O O Si Si O Si Si O O O O O O O Si O O Si O O O O O O O Si O Si Si O O Si O Si O O O O Si O O O O Si O O O Si O O Si O O Si O O Si Si Si O Hf Hf O O O O O O O O Hf O Hf O O O O O Hf O Hf O Hf O O O O O Hf Hf O O Hf Hf O O O O O Hf Hf O O O O Hf Hf O O O O Hf Hf O O O O Hf Hf O O Hf Hf O Hf Hf O O O Hf O Pm Pm O Pm O Ce O O O Pm O Ce O Pm O O O O O O Pm", "tags": "000001011011011100101010101100101100001101100101011011011110000110100100221222121111112221212121122121112212111222111122122112111222222112212211111111111111111111111", "positions_angstrom": [[2.89, 8.423, 5.799], [7.888, 6.806, 6.148], [8.286, 2.009, 7.126], [9.665, 8.575, 5.651], [4.387, 8.602, 5.224], [5.791, 8.066, 14.291], [6.776, 9.222, 8.681], [1.224, 2.245, 10.689], [4.414, 3.956, 9.727], [8.072, 8.752, 7.817], [10.12, 0.795, 15.722], [10.383, 4.192, 9.773], [1.938, 3.24, 6.866], [8.218, 2.279, 10.723], [0.934, 6.043, 13.256], [9.427, 5.477, 9.899], [1.843, 8.073, 8.34], [3.144, 2.26, 6.387], [0.215, 7.144, 12.263], [1.388, 6.0, 6.341], [5.721, 1.949, 10.561], [4.971, 0.527, 5.634], [9.435, 7.771, 12.957], [1.742, 9.541, 5.442], [8.188, 4.955, 10.808], [8.966, 5.626, 8.336], [10.252, 6.615, 10.736], [8.318, 3.583, 11.698], [0.643, 9.047, 7.799], [0.4, 2.81, 6.562], [0.459, 0.845, 10.118], [2.182, 4.626, 6.103], [3.885, 8.941, 11.34], [7.118, 3.585, 12.806], [7.006, 9.18, 5.389], [5.868, 2.868, 6.078], [1.496, 6.551, 7.873], [10.315, 5.756, 6.044], [2.295, 8.982, 10.978], [6.106, 8.265, 9.907], [8.16, 8.385, 6.223], [7.115, 1.065, 10.723], [5.093, 6.818, 15.066], [10.125, 0.452, 6.172], [8.85, 5.644, 6.712], [9.907, 0.219, 11.112], [0.329, 9.528, 6.261], [2.177, 7.846, 9.849], [4.987, 1.571, 8.138], [9.646, 3.582, 12.643], [1.314, 8.428, 12.142], [9.874, 1.693, 7.143], [6.975, 0.304, 12.105], [7.238, 0.092, 9.422], [2.157, 7.042, 5.364], [4.492, 6.317, 10.996], [5.119, 7.842, 11.19], [2.246, 4.674, 10.851], [5.86, 7.871, 12.651], [5.635, 9.435, 7.554], [4.702, 1.822, 6.545], [6.578, 3.609, 8.44], [3.113, 8.473, 7.416], [3.9, 4.789, 11.037], [7.257, 8.39, 14.944], [1.97, 3.516, 8.451], [1.37, 3.686, 9.907], [10.328, 1.296, 8.628], [8.047, 4.34, 6.248], [5.396, 2.783, 9.21], [7.188, 3.207, 6.97], [5.518, 9.542, 5.941], [3.486, 2.25, 21.948], [10.485, 0.78, 23.342], [1.841, 7.502, 18.002], [6.981, 2.249, 21.953], [5.23, 4.737, 23.718], [5.236, 7.178, 23.769], [3.129, 1.264, 18.503], [5.237, 9.986, 23.714], [6.719, 8.828, 17.945], [0.027, 8.435, 18.123], [3.659, 6.306, 17.879], [3.545, 10.212, 19.612], [5.276, 0.803, 19.878], [0.136, 5.08, 19.494], [10.482, 4.778, 21.761], [10.48, 7.501, 21.956], [10.49, 10.029, 21.757], [10.038, 0.98, 19.082], [1.738, 9.984, 23.712], [5.213, 7.486, 18.443], [3.483, 4.778, 21.763], [3.52, 4.944, 19.636], [10.483, 2.252, 21.955], [7.025, 4.947, 19.519], [1.815, 9.113, 20.037], [3.484, 7.499, 21.959], [8.731, 4.737, 23.717], [0.541, 3.778, 15.168], [6.988, 7.497, 21.95], [4.65, 5.203, 16.155], [0.986, 5.886, 15.307], [5.313, 6.138, 19.928], [1.738, 1.925, 23.765], [3.486, 0.779, 23.34], [5.247, 2.208, 18.399], [8.729, 7.182, 23.776], [8.616, 8.988, 20.125], [2.808, 4.866, 15.545], [8.634, 3.551, 20.151], [3.49, 10.024, 21.758], [6.984, 6.031, 23.345], [8.732, 3.367, 22.243], [0.824, 5.792, 17.537], [5.201, 8.795, 20.095], [6.963, 3.454, 18.122], [10.302, 3.633, 18.14], [6.982, 0.782, 23.344], [8.733, 8.617, 22.241], [7.284, 0.922, 18.343], [1.731, 4.734, 23.717], [8.737, 9.99, 23.709], [9.421, 5.884, 15.501], [8.788, 2.385, 18.459], [1.733, 8.615, 22.241], [7.103, 1.394, 14.609], [1.84, 3.739, 19.949], [4.026, 3.809, 17.842], [5.231, 1.93, 23.771], [5.232, 3.369, 22.243], [5.236, 8.615, 22.242], [1.727, 7.176, 23.771], [6.984, 10.027, 21.76], [10.479, 6.03, 23.347], [6.868, 9.98, 19.65], [1.826, 6.304, 19.777], [1.734, 3.367, 22.241], [3.48, 6.029, 23.348], [8.762, 5.982, 19.177], [8.731, 1.93, 23.77], [6.985, 4.775, 21.762], [10.409, 9.71, 19.633], [5.181, 3.57, 20.108], [3.161, 10.266, 15.781], [1.46, 3.03, 13.241], [9.122, 1.93, 16.437], [1.786, 3.002, 17.19], [1.803, 10.351, 10.233], [5.314, 2.459, 13.566], [5.075, 1.023, 16.719], [9.228, 9.931, 15.818], [1.78, 7.688, 15.98], [8.616, 7.359, 16.953], [4.082, 3.964, 12.422], [6.903, 10.499, 16.045], [3.59, 8.914, 17.997], [8.925, 9.93, 13.048], [3.351, 1.714, 14.243], [10.331, 1.174, 14.155], [5.01, 9.45, 14.732], [6.415, 6.08, 17.586], [5.698, 3.824, 15.228], [1.085, 0.798, 16.432], [8.608, 3.73, 14.82]]}, "structure_after_r2SCAN": {"cell_angstrom": [10.5, 10.5, 29.0], "elements": "Si O O O O Si Si O O O Si O Si O O Si Si O Si Si O O O O O O O Si O O Si O O O O O O O Si O Si Si O O Si O Si O O O O Si O O O O Si O O O Si O O Si O O Si O O Si Si Si O Hf Hf O O O O O O O O Hf O Hf O O O O O Hf O Hf O Hf O O O O O Hf Hf O O Hf Hf O O O O O Hf Hf O O O O Hf Hf O O O O Hf Hf O O O O Hf Hf O O Hf Hf O Hf Hf O O O Hf O Pm Pm O Pm O Ce O O O Pm O Ce O Pm O O O O O O Pm", "tags": "000001011011011100101010101100101100001101100101011011011110000110100100221222121111112221212121122121112212111222111122122112111222222112212211111111111111111111111", "positions_angstrom": [[2.89, 8.423, 5.799], [7.888, 6.806, 6.148], [8.286, 2.009, 7.126], [9.665, 8.575, 5.651], [4.387, 8.602, 5.224], [5.777, 8.453, 14.145], [6.776, 9.222, 8.681], [1.198, 2.302, 10.703], [4.428, 3.966, 9.709], [8.072, 8.752, 7.817], [10.22, 1.074, 15.439], [10.383, 4.264, 9.82], [1.938, 3.24, 6.866], [8.21, 2.333, 10.691], [0.915, 6.078, 12.968], [9.435, 5.562, 9.866], [1.843, 8.073, 8.34], [3.144, 2.26, 6.387], [0.208, 7.278, 12.103], [1.388, 6.0, 6.341], [5.737, 1.944, 10.575], [4.971, 0.527, 5.634], [9.466, 7.882, 12.88], [1.742, 9.541, 5.442], [8.174, 5.064, 10.74], [8.966, 5.626, 8.336], [10.227, 6.782, 10.589], [8.27, 3.682, 11.601], [0.643, 9.047, 7.799], [0.4, 2.81, 6.562], [0.486, 0.885, 10.088], [2.182, 4.626, 6.103], [3.903, 9.044, 11.271], [7.03, 3.804, 12.647], [7.006, 9.18, 5.389], [5.868, 2.868, 6.078], [1.496, 6.551, 7.873], [10.315, 5.756, 6.044], [2.32, 9.076, 10.915], [6.121, 8.271, 9.881], [8.16, 8.385, 6.223], [7.155, 1.064, 10.707], [5.058, 7.333, 15.091], [10.125, 0.452, 6.172], [8.85, 5.644, 6.712], [9.93, 0.21, 11.028], [0.329, 9.528, 6.261], [2.193, 7.887, 9.846], [4.987, 1.571, 8.138], [9.564, 3.701, 12.586], [1.31, 8.556, 12.067], [9.874, 1.693, 7.143], [7.118, 0.247, 12.061], [7.232, 0.116, 9.387], [2.157, 7.042, 5.364], [4.463, 6.403, 10.903], [5.101, 7.914, 11.124], [2.246, 4.729, 10.789], [5.807, 7.958, 12.59], [5.635, 9.435, 7.554], [4.702, 1.822, 6.545], [6.578, 3.609, 8.44], [3.113, 8.473, 7.416], [3.892, 4.88, 10.946], [7.291, 8.743, 14.704], [1.97, 3.516, 8.451], [1.356, 3.722, 9.885], [10.328, 1.296, 8.628], [8.047, 4.34, 6.248], [5.406, 2.773, 9.211], [7.188, 3.207, 6.97], [5.518, 9.542, 5.941], [3.521, 2.672, 21.498], [10.52, 1.201, 22.891], [1.869, 7.835, 17.534], [7.016, 2.671, 21.502], [5.265, 5.159, 23.268], [5.271, 7.6, 23.318], [3.22, 1.584, 17.933], [5.272, 10.408, 23.264], [6.768, 9.27, 17.507], [0.026, 8.69, 17.729], [3.703, 6.668, 17.462], [3.582, 10.579, 19.161], [5.285, 1.202, 19.436], [0.192, 5.43, 19.074], [10.517, 5.199, 21.31], [10.515, 7.923, 21.505], [10.526, 10.45, 21.306], [9.854, 1.277, 18.768], [1.773, 10.406, 23.262], [5.273, 7.868, 17.958], [3.518, 5.2, 21.312], [3.541, 5.359, 19.209], [10.518, 2.674, 21.504], [7.087, 5.388, 19.064], [1.846, 9.539, 19.595], [3.519, 7.92, 21.508], [8.766, 5.159, 23.266], [0.467, 4.002, 14.978], [7.023, 7.919, 21.499], [4.51, 5.527, 15.776], [0.87, 6.096, 15.012], [5.329, 6.557, 19.482], [1.773, 2.347, 23.314], [3.521, 1.201, 22.889], [5.308, 2.624, 17.973], [8.764, 7.603, 23.325], [8.62, 9.326, 19.687], [2.765, 5.079, 15.088], [8.658, 3.968, 19.72], [3.525, 10.445, 21.307], [7.019, 6.453, 22.895], [8.767, 3.789, 21.793], [1.015, 5.982, 17.178], [5.239, 9.202, 19.621], [7.021, 3.874, 17.668], [10.382, 3.906, 17.79], [7.018, 1.203, 22.893], [8.768, 9.039, 21.79], [7.236, 1.358, 17.916], [1.766, 5.155, 23.266], [8.772, 10.412, 23.258], [9.348, 6.12, 15.306], [8.804, 2.779, 18.06], [1.768, 9.036, 21.79], [7.227, 1.81, 14.31], [1.908, 4.101, 19.531], [4.014, 4.191, 17.42], [5.266, 2.352, 23.32], [5.268, 3.791, 21.793], [5.272, 9.037, 21.791], [1.762, 7.598, 23.32], [7.019, 10.449, 21.31], [10.514, 6.451, 22.896], [6.906, 10.395, 19.221], [1.865, 6.703, 19.378], [1.769, 3.789, 21.79], [3.516, 6.451, 22.898], [8.876, 6.372, 18.743], [8.766, 2.352, 23.32], [7.02, 5.197, 21.311], [10.414, 10.027, 19.194], [5.232, 3.978, 19.652], [3.261, 10.827, 15.606], [1.411, 3.286, 13.087], [9.147, 2.2, 16.066], [1.826, 3.357, 16.827], [1.858, 10.44, 10.154], [5.287, 2.718, 13.508], [5.169, 1.577, 16.18], [9.3, 10.208, 15.523], [1.68, 7.904, 15.568], [8.61, 7.749, 16.6], [4.067, 4.136, 12.368], [7.007, 10.892, 15.718], [3.601, 9.28, 17.546], [9.078, 10.044, 12.954], [3.184, 2.112, 14.18], [10.555, 1.306, 13.874], [5.05, 9.889, 14.477], [6.622, 6.533, 17.292], [5.768, 4.253, 14.981], [1.102, 1.111, 16.285], [8.526, 4.018, 14.611]]}, "notes_on_the_results": {"known_limit": "Where our DFT code holds a lanthanide's 4f shell in the core, it uses pslibrary's PAW files with an added f projector. That projector was set by agreement with VASP, so a repeat in VASP isn't wholly independent. "}, "run_times": ["melt and quench of 2 cells with the learned potential PET-MAD, 64 runs (165 atoms): 2,588 to 6,067 s each on 4 vCPUs (AMD EPYC, Intel Xeon).", "r²SCAN relaxation in our DFT code, 128 runs (165 atoms): 529 to 2,604 s each on 16 vCPUs (AMD EPYC, Intel Xeon).", "HSE06 single point in our DFT code, 4 runs (165 atoms): 817 to 1,322 s each on 16 vCPUs (AMD EPYC, Intel Xeon)."]}